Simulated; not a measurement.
{"formula": "CsAu(SO4)2", "space_group": "P2_1/c", "property": "effective masses", "method": {"name": "r²SCAN without spin–orbit coupling or phonons, as the bare bands' conductivity masses, averaged over each edge's carriers at 300 K", "program": "The DFT code and BoltzTraP2 26.3.1"}, "notes": ["A carrier's mass is the harmonic mean over directions.", "The distance to the next band is the least at one k-point, among the states within 0.1 eV of the edge.", "A density-of-states mass gives the effective density of states at 300 K, and can lie under the conductivity mass where a band isn't parabolic.", "Spin–orbit coupling on its heavy atoms can change the masses markedly.", "Values are capped at 50 mₑ. A heavier mass is only rough, and the interpolation's noise can make it far too light.", "Coordinates of k are in the reciprocal axes of the conventional cell.", "The remaining notes are on the crystal's structure and ground state.", "In our tests on compounds of Rh, Ir, Pd, Pt or Au with oxygen or a halogen, the gap in r²SCAN was typically 30 to 50% narrower than HSE06's, which may itself be too wide."], "caution": "Some of these results are doubtful; see the notes after them.", "values": {"electron_mass_mₑ": 40, "electron_masses_by_direction_mₑ": {"along b": 28, "at 6° from c": 30, "at 6° from the normal to the bc plane": "over 50"}, "electron_density_of_states_mass_mₑ": 14, "effective_density_of_conduction_states_at_300_K_per_cm3": 1.4e+21, "conduction_bottom_at": "zone-boundary point k = (0.5, 0, 0)", "distance_to_the_next_conduction_band_eV": 0.0, "hole_mass_mₑ": 9.8, "hole_masses_by_direction_mₑ": {"at 3° from c": 4.7, "along b": 14, "at 3° from the normal to the bc plane": 44}, "hole_density_of_states_mass_mₑ": 7.6, "effective_density_of_valence_states_at_300_K_per_cm3": 5.2e+20, "valence_top_at": "zone-boundary point k = (0.5, 0, 0)", "distance_to_the_next_valence_band_eV": 0.0}, "structure": {"cell": {"a": 10.359, "b": 9.06, "c": 9.063, "beta": 111.15}, "sites": [["Cs", "4e", 0.2447, 0.1411, 0.3898], ["Au", "4e", 0.2892, 0.6451, 0.3672], ["S", "4e", 0.0988, 0.741, 0.5425], ["S", "4e", 0.4737, 0.5295, 0.6966], ["O", "4e", 0.041, 0.2383, 0.5658], ["O", "4e", 0.1185, 0.6404, 0.1715], ["O", "4e", 0.138, 0.597, 0.6096], ["O", "4e", 0.2019, 0.7057, 0.9653], ["O", "4e", 0.3701, 0.5059, 0.2514], ["O", "4e", 0.3884, 0.0971, 0.1327], ["O", "4e", 0.4551, 0.6472, 0.5677], ["O", "4e", 0.4597, 0.5975, 0.8339]], "relaxed_in": "r²SCAN", "starting_structure": "a measured one from the Crystallography Open Database"}, "ground_state": {"method": "r²SCAN", "program": "dft", "energy_above_hull_meV_per_atom": 0, "magnetic_order": "none"}, "notes_on_the_results": {"notes": ["Electrons, whose edge lies at the zone-boundary point k = (0.5, 0, 0): 28.4 mₑ along b, 29.6 at 6° from c and 160 at 6° from the normal to the bc plane, with a harmonic mean of 39.9. Their density-of-states mass, with all bands and valleys, is 14.4 mₑ. At the edge's own wavevector, the next band lies 0.09 eV higher. Among the states within 0.1 eV of the edge, that vertical distance falls to zero."], "on_the_method": {"known_error": "We have no test on bands as narrow as its electrons' and holes', whose masses depend strongly on the functional, and whose real carriers often hop as small polarons."}}, "run_times": {"this_property": ["r²SCAN single point with band energies, 5 runs (48 atoms, 18 k-points): from 18 s (bands at 24 k-points) to 2.1 min (bands at 320 k-points) on 16 vCPUs (AMD EPYC), summing to 6.0 min.", "BoltzTraP2, band interpolation and Boltzmann transport (48 atoms, 14 bands, 186 irreducible k-points): 4 s on 4 vCPUs (AMD EPYC).", "Together these used 96 vCPU-minutes."]}}